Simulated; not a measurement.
{"formula": "KAl3(SO4)2(OH)6", "space_group": "R-3m", "property": "the elastic constants, and the bulk, shear and Young's moduli", "method": {"name": "small strains, starting from the crystal as relaxed in r²SCAN+rVV10", "program": "our DFT code", "run_in": "r²SCAN+rVV10", "as_run": ["Our DFT code strained the relaxed crystal, in r²SCAN+rVV10."], "by_quantity": ["bulk modulus: r²SCAN+rVV10, Hill's mean"], "in_general": "The cell is strained slightly along each independent direction, its atoms are relaxed, and the elastic constants are read from the stresses, in the ground state's own method and magnetic order. The moduli are Hill's means for a dense polycrystal at 0 K. They say how a perfect crystal gives at first, and nothing of when it yields or breaks. Our DFT code, VASP or ABINIT gives the forces and stresses, and our own scripts fit the constants to them. Outside our DFT code they also relax the atoms, and they correct VASP's stress for its cutoff."}, "notes": ["Our DFT code strained the relaxed crystal, in r²SCAN+rVV10."], "structure": {"cell": {"a": 6.972, "c": 16.991}, "sites": [["K", "3a", 0, 0, 0], ["Al", "9d", 0.5, 0, 0.5], ["H", "18h", 0.1363, 0.8637, 0.5536], ["S", "6c", 0, 0, 0.3055], ["O", "6c", 0, 0, 0.3915], ["O", "18h", 0.1157, 0.8843, 0.7242], ["O", "18h", 0.1262, 0.8738, 0.1402]], "relaxed_in": "r²SCAN+rVV10", "starting_structure": "a measured one from the Crystallography Open Database"}, "values": {"bulk_modulus_in_GPa": 72, "shear_modulus_in_GPa": 57, "Young's_modulus_in_GPa": 135}, "notes_on_the_results": {"notes": ["Elastic constants in GPa (atoms relaxed under strains of about 1%, x along a and y in the plane of a and b): C₁₁ = 203, C₁₂ = 54.1, C₁₃ = 31.2, C₃₃ = 79.4, C₄₄ = 51.1, C₁₄ = 5.7.", "A polycrystal, by Hill's mean: bulk modulus 71.6 GPa, shear modulus 57.0 GPa, Young's modulus 135 GPa, Poisson's ratio 0.19."]}, "run_times": {"this_calculation": ["Our DFT code, r²SCAN+rVV10 relaxation in a fixed cell for the elastic constants, 5 runs (26 atoms, 108 k-points): from 9 s (6 steps) to 39 s (5 steps) on 16 vCPUs, summing to 93 s."]}}